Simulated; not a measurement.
{"formula": "C24H28LiN8S4Sm", "space_group": "I-4", "property": "effective masses", "method": {"name": "r²SCAN+rVV10 without spin–orbit coupling or phonons, as the bare bands' conductivity masses, averaged over each edge's carriers at 300 K", "program": "Our DFT code and BoltzTraP2 26.3.1"}, "notes": ["A carrier's mass is the harmonic mean over directions.", "The distance to the next band is the least at one k-point, among the states within 0.1 eV of the edge.", "Real 4f levels, which are left out, can lie within the gap, and then take the place of a band edge.", "Values are capped at 50 mₑ. A heavier mass is only rough, and the interpolation's noise can make it far too light.", "Coordinates of k are in the reciprocal axes of the conventional cell.", "The remaining notes are on the crystal's structure and ground state.", "Sm is calculated as trivalent, with its 4f electrons held in the core, so their moment and levels are left out. Its PAW file is pslibrary's, regenerated with an added f projector that was set by agreement with VASP.", "Sm's empty 4f level may really lie below the conduction band, and narrow the gap.", "The gap in r²SCAN+rVV10 is usually too narrow, unless a real 4f level lies inside it."], "caution": "Some of these results are doubtful; see the notes after them.", "structure": {"cell": {"a": 10.582, "c": 12.701}, "sites": [["Li", "2a", 0, 0, 0], ["Sm", "2c", 0, 0.5, 0.25], ["C", "8g", 0.0296, 0.1517, 0.798], ["C", "8g", 0.0648, 0.1604, 0.6929], ["C", "8g", 0.099, 0.807, 0.8303], ["C", "8g", 0.081, 0.7717, 0.1603], ["C", "8g", 0.1103, 0.7793, 0.4492], ["C", "8g", 0.1166, 0.8169, 0.3366], ["N", "8g", 0.0794, 0.734, 0.2628], ["N", "8g", 0.1089, 0.1068, 0.8717], ["H", "8g", -0.001, 0.1954, 0.6348], ["H", "8g", 0.0233, 0.7269, 0.4643], ["H", "8g", 0.0994, 0.7043, 0.8399], ["H", "8g", 0.1275, 0.8465, 0.9057], ["H", "8g", 0.1685, 0.8309, 0.77], ["H", "8g", 0.1163, 0.8626, 0.4994], ["H", "8g", 0.1883, 0.7161, 0.4695], ["S", "8g", 0.0449, 0.6561, 0.0704]], "relaxed_in": "r²SCAN+rVV10", "starting_structure": "a measured one from the Crystallography Open Database"}, "values": {"electron_mass_mₑ": 5.5, "electron_masses_by_direction_mₑ": {"in the ab plane": 3.6, "along c": "over 50"}, "electron_density_of_states_mass_mₑ": 7.7, "effective_density_of_conduction_states_at_300_K_per_cm3": 5.3e+20, "conduction_bottom_at": "zone-boundary point k = (0.5, 0.5, 0)", "distance_to_the_next_conduction_band_eV": 0.22, "hole_mass_mₑ": 6.3, "hole_masses_by_direction_mₑ": {"in the ab plane": 4.3, "along c": "over 50"}, "hole_density_of_states_mass_mₑ": 7.8, "effective_density_of_valence_states_at_300_K_per_cm3": 5.5e+20, "valence_top_at": "zone-boundary point k = (0.5, 0.5, 0)", "distance_to_the_next_valence_band_eV": 0.06}, "ground_state": {"method": "r²SCAN+rVV10", "program": "our DFT code", "energy_above_hull_meV_per_atom": 163, "magnetic_order_without_4f_moments": "none"}, "notes_on_the_results": {"notes": ["Electrons, whose edge lies at the zone-boundary point k = (0.5, 0.5, 0): 3.64 mₑ in the ab plane and 3400 along c, with a harmonic mean of 5.45. Their density-of-states mass, with all bands and valleys, is 7.67 mₑ. At the edge's own wavevector, the next band lies 0.40 eV higher. Among the states within 0.1 eV of the edge, that vertical distance falls to about 0.22 eV.", "Holes, whose edge lies at the zone-boundary point k = (0.5, 0.5, 0): 4.28 mₑ in the ab plane and 110 along c, with a harmonic mean of 6.30. Their density-of-states mass, with all bands and valleys, is 7.81 mₑ. At the edge's own wavevector, the next band lies 0.26 eV lower. Among the states within 0.1 eV of the edge, that vertical distance falls to about 0.06 eV.", "The remaining notes are on the crystal's structure and ground state.", "The crystal's relaxation moved far from the starting structure.", "Its volume ends 12% smaller and its cell's c ends 8% shorter than in the measured structure from which it began, which is beyond the usual error.", "The crystal's strongest bonds, judged by their lengths, formed separate groups or atoms before its relaxation, and now form a three-dimensional network."], "on_the_method": {"known_error": "We have no test on bands as narrow as its electrons' and holes', whose masses depend strongly on the functional, and whose real carriers often hop as small polarons."}}, "run_times": {"this_property": ["Our DFT code, r²SCAN+rVV10 single point with band energies, 6 runs (66 atoms, 16 k-points): from 13 s (bands at 1 k-point) to 5.6 min (bands at 320 k-points) on 16 vCPUs (Intel Xeon), summing to 13 min.", "BoltzTraP2, band interpolation and Boltzmann transport (66 atoms, 8 bands, 110 irreducible k-points): 3 s on 4 vCPUs (AMD EPYC).", "Together these used 3.6 vCPU-hours."]}}